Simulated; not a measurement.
{"formula": "MnO(SO4)", "space_group": "Pnma", "property": "band gap", "method": {"name": "HSE06, without phonons or spin–orbit coupling", "program": "dft", "known_error": "In our tests on 44 magnetic insulators of 3d metals, HSE06 missed the measured gap, mostly an edge of absorption, by 0.7 eV on average, and was usually too wide."}, "notes": ["Whether the gap is direct is judged in the zone of the magnetic cell, which is twice as large as the crystal's primitive cell and folds its bands.", "The remaining notes are on the crystal's structure and ground state.", "r²SCAN+U can choose the wrong magnetic order, or give one to a crystal that really has none."], "caution": "The crystal's structure or ground state is in some doubt; see the notes after the results.", "values": {"band_gap_eV": 1.96, "gap_type": "indirect", "least_direct_gap_eV": 2.07, "sizes_of_the_largest_moments_within_atomic_spheres_μB": {"Mn": 2.29}}, "structure": {"cell": {"a": 6.864, "b": 6.19, "c": 7.143}, "sites": [["Mn", "4c", 0.126, 0.25, 0.245], ["S", "4c", 0.3723, 0.25, 0.6268], ["O", "4c", 0.0554, 0.25, 0.9858], ["O", "4c", 0.196, 0.25, 0.5097], ["O", "4c", 0.3758, 0.25, 0.1827], ["O", "8d", 0.1252, 0.5639, 0.2546]], "relaxed_in": "r²SCAN+U (U = 1.7 eV on Mn)", "starting_structure": "a guess, made by putting other elements into another crystal's structure, and relaxing or resizing it with learned potentials"}, "ground_state": {"method": "r²SCAN+U", "program": "dft", "energy_above_hull_meV_per_atom": 118, "band_gap_eV": 0.78, "magnetic_order": "antiferromagnetic"}, "notes_on_the_results": {"notes": ["The remaining notes are on the crystal's structure and ground state.", "Another structure of this formula, one from the Materials Project in space group P-1, lies 23 meV per atom below the crystal.", "Another structure of this formula, one from the Materials Project in space group C2/c, lies 13 meV per atom below the crystal.", "In rougher runs, whose k-points may differ, another magnetic order lies only 2.7 meV per Mn above the one that is given, and has a gap in r²SCAN+U that is about 0.3 eV narrower."]}, "run_times": {"this_property": ["HSE06 single point with band energies (56 atoms, 18 k-points, bands at 7 k-points, spin-polarised): 67 s on 32 vCPUs (AMD EPYC)."]}}